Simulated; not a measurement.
{"formula": "Pt2Si", "space_group": "I4/mmm", "property": "dilute substitutional solute", "of": {"solute": "Ga"}, "method": {"name": "r²SCAN supercell, relaxed in a fixed cell and corrected for its strain", "program": "our DFT code", "known_error": "In pure non-magnetic metals, plain r²SCAN missed 22 measured heats of solution by 0.13 eV on average and up to 0.5, 32 changes of volume by 0.6 Å³ and up to 3.8, with transition metals' the worst, and 18 bindings with a vacancy by 0.07 eV and up to 0.2, and all three heats at saturation were 0.3 to 0.7 eV too high; no compound was checked."}, "notes": ["One atom of Ga took the place of one of Si or Pt in a supercell of 48 atoms that repeats every 9.9 Å, and the atoms were relaxed in the fixed cell. Each of two unlike sites was calculated.", "No site between the atoms was calculated. Each relaxation kept its starting symmetry, so a lower form with less would have been missed. Zero-point motion and the entropy of vibrations are left out.", "The values leave out spin–orbit coupling."], "structure": {"cell": {"a": 3.945, "c": 5.952}, "sites": [["Pt", "4d", 0, 0.5, 0.25], ["Si", "2a", 0, 0, 0]], "relaxed_in": "r²SCAN", "starting_structure": "a measured one from the Crystallography Open Database"}, "values": {"replaces": "Si", "heat_of_solution_from_its_element_eV": -1.5, "chemical_potential_of_the_replaced_atom_for_that_heat_from_its_element_eV": -1.88, "heat_of_solution_at_saturation_eV": -0.02, "change_of_volume_Å3_per_solute_atom": 2.7}, "ground_state": {"method": "r²SCAN", "program": "our DFT code", "energy_above_hull_meV_per_atom": 0, "magnetic_order": "none"}, "repeats": [{"of": "a solute", "report": ["Ga as a solute, by VASP in r²SCAN, with the atoms where our DFT code left them, and our DFT code's values in brackets: its heat of solution is −1.50 eV (−1.50), its heat at saturation is −0.03 eV (−0.02) and it changes the volume by 2.4 Å³ (2.7).", "Only the sites that gave those values were repeated. The repeat keeps the first calculation's atoms and supercell, so it doesn't show whether a lower form was missed, or test the supercell's size. It takes the first calculation's corrections for finer k-points and for the cell's swelling, its bulk modulus, and its chemical potentials as counted from the elements."], "run_times": {"this_calculation": ["Our DFT code, r²SCAN single point (3 atoms, 432 k-points): 3 s on 4 vCPUs (Intel Xeon 6975P-C)."]}}], "notes_on_the_results": {"notes": ["Its heat of solution on Si is −1.50 eV, counted from α-Ga (space group Cmce), so dissolving it gives off heat. That is for the growth of the host that favours the solute most, with a chemical potential, counted from the element at 0 K, of −1.88 eV for Si, in equilibrium with solid Pt₅Si₂ from our own calculations. It would be 0.99 eV on Pt, in the growth that favours each. So those differences aren't site preferences. In a growth in which the host is poorest in Si, the Ga prefers the site of Si to that of Pt by 3.20 eV. In a growth in which the host is poorest in Pt, the Ga prefers the site of Si to that of Pt by 1.07 eV. At saturation the heat on Si is −0.02 eV, with chemical potentials, counted from the elements at 0 K, of −0.93 eV for Ga and −1.33 eV for Si, in equilibrium with solid Pt₄GaSi (structure by analogy). That heat depends on how stable solid Pt₄GaSi really is, for which only a predicted structure was used. With little or no cost even then, it may dissolve far beyond the dilute limit, or form a compound that isn't listed.", "Relaxing moves the nearest atoms: 8 Pt by 0.06 Å outwards on average. By the cell's stress and the host's bulk modulus, each atom of Ga would swell the crystal by 2.7 Å³, or 17% of a mean atom's volume. No moment was put on the solute."]}, "run_times": {"this_property": ["Our DFT code, r²SCAN single point, 7 runs: from 9 s (3 atoms, 3,072 k-points) to 88 s (48 atoms, 192 k-points) on 16 vCPUs (AMD EPYC), summing to 4.5 min.", "Our DFT code, r²SCAN relaxation in a fixed cell, 4 runs (48 atoms, 3×3×3 k-mesh): from 22 s to 32 s (both of those: 4 steps) on 16 vCPUs (AMD EPYC), summing to 1.8 min.", "Its runs, timed or not, include those on the perfect crystal, but not any shared ones behind its elements' energies and its competing phases."]}}